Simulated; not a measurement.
{"formula": "NaLi3Si6", "space_group": "Pnma", "property": "refractive index and optical absorption", "method": {"name": "r²SCAN by independent particles, moved to HSE06's gap, without excitons, local fields, phonons or spin–orbit coupling", "program": "dft", "known_error": "In our tests on 54 crystals with direct gaps over 1.2 eV, it missed the refractive index measured below the gap by 3% on average, while Abbe numbers were about a quarter too high, and absorption near the edge was often only half the measured."}, "caution": "Some of these results are doubtful; see the notes after them.", "structure": {"cell": {"a": 17.921, "b": 3.793, "c": 10.296}, "sites": [["Na", "4c", 0.0762, 0.25, 0.2494], ["Li", "4c", 0.028, 0.25, 0.5915], ["Li", "4c", 0.1873, 0.25, 0.9365], ["Li", "4c", 0.4323, 0.25, 0.5145], ["Si", "4c", 0.0547, 0.25, 0.8334], ["Si", "4c", 0.1959, 0.25, 0.4758], ["Si", "4c", 0.2488, 0.25, 0.2576], ["Si", "4c", 0.2944, 0.25, 0.64], ["Si", "4c", 0.3822, 0.25, 0.0039], ["Si", "4c", 0.3829, 0.25, 0.2416]], "relaxed_in": "r²SCAN", "starting_structure": "a calculated one from the Materials Project"}, "values": {"refractive_index_at_long_wavelengths": 3.72, "electronic_permittivity": 13.8, "refractive_index_at_589_nm": 4.73, "refractive_index_at_589_nm_by_polarisation": {"along a": 4.54, "along b": 4.87, "along c": 4.79}, "birefringence_at_long_wavelengths": 0.185, "birefringence_at_589_nm": 0.323, "abbe_number": null, "onset_of_direct_absorption_at_1_per_μm_eV": 1.38, "onset_above_band_gap_eV": 0.91, "onset_of_direct_absorption_at_10_per_μm_eV": 1.94, "direct_absorption_at_589_nm_per_μm": 16, "efficiency_of_an_ideal_solar_cell_0.5_μm_thick_by_direct_absorption_percent": 7.1}, "ground_state": {"method": "r²SCAN", "program": "dft", "energy_above_hull_meV_per_atom": 0, "magnetic_order": "none"}, "notes_on_the_results": {"notes": ["Every transition is moved up by 0.22 eV, which makes the least direct gap 0.64 eV, as in HSE06. The band gap in HSE06 is 0.47 eV, and without phonons nothing is absorbed between the two.", "The transition across r²SCAN's least direct gap, at Γ, is forbidden or nearly so: its Kane energy 2|p|²/m is under 0.01 eV. The first transition at that point whose mean Kane energy is 1 eV or more lies 1.85 eV higher.", "Direct absorption that is under 1 per μm, but can still matter in a thick piece, begins at the least direct gap of 0.64 eV.", "Some polarisation reaches 1 per μm at 1.34 eV, and at 1.50 eV all of them do, a spread of 0.16 eV. By axis, it is first reached at 1.40 eV along a, 1.50 eV along b and 1.34 eV along c.", "Up to 8 eV, the mean ε₂, smoothed, has a peak of 30 at 3.8 eV.", "Light of 589 nm lies above the direct gap, so the index there is the real part of a complex one, which we haven't tested and which can change fast with the wavelength. The mean index rises by 0.1938 from 656 to 486 nm, for an Abbe number of 19.2, which doesn't count, since the crystal absorbs at or near those wavelengths.", "Sunlight (AM1.5G) offers 66.8 mA/cm² above the band gap of 0.47 eV, of which a film 500 nm thick on a mirror, with no reflection at its front, absorbs 37.7 by direct transitions. With only the radiative loss of a perfect absorber with that gap, a film's efficiency would be 7.1%.", "The onsets share the error of HSE06's gap. In our tests on 27 semiconductors to which it gave under 1 eV, HSE06 missed the measured gap by 0.2 eV on average.", "The remaining notes are on the crystal's structure and ground state.", "In r²SCAN, a gap as narrow as this crystal's is often half the real one, or less."]}, "run_times": {"this_property": ["HSE06 single point with band energies, 2 runs (40 atoms, 18 k-points): 39 s (bands at 7 k-points) and 44 s (bands at 5 k-points) on 32 vCPUs (AMD EPYC).", "r²SCAN single point with independent-particle optics, 2 runs (40 atoms, 48 k-points): 20 s (1 k-point for the optics, 47 empty bands) and 11 min (139 empty bands) on 16 vCPUs (AMD EPYC).", "Together these used 3.8 vCPU-hours."]}}